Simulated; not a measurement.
{"formula": "GaAl7N8", "space_group": "Cm", "property": "point defect", "of": {"defect": "Al vacancy", "site": ["Al", "4b", 0.3348, 0.2494, 0.1681]}, "method": {"name": "HSE06 supercell at one k-point, with the atoms relaxed from where r²SCAN left them after a search in PBEsol, and corrected for its size, with r²SCAN's changes of energy in a larger supercell of 128 atoms", "program": "VASP 6.6.1, with our DFT code for the band gap and the permittivities, and pydefect 0.10.1 for the correction", "known_error": "This sort of defect wasn't checked systematically, but donors' levels deeper than 0.1 eV were 0.3 eV from measured ones on average, and anion vacancies' 0.5 eV; it binds localised holes less deeply than our study in r²SCAN, by up to 2 eV in the widest gaps; those tests had no larger supercell and no relaxation in the hybrid."}, "notes": ["At a charge of −1 or above, the vacancy's holes can bond the anions around it in many ways. So further starting structures brought those anions together, or moved one towards the empty site. The most promising new structures, if any, were also relaxed in r²SCAN, and count where it finds them clearly lower. A still lower one isn't ruled out.", "The remaining notes are on the crystal's structure and ground state.", "The gap in r²SCAN is typically 20 to 30% too narrow, by our tests."], "caution": "Some of these results are doubtful; see the notes after them.", "values": {"host_band_gap_eV": 5.23, "stable_charges": null, "transition_levels": [{"charges": "+3/+1", "above_valence_band_eV": null, "below_conduction_band_eV": null}, {"charges": "+1/-2", "above_valence_band_eV": null, "below_conduction_band_eV": null}, {"charges": "-2/-3", "above_valence_band_eV": 2.89, "below_conduction_band_eV": 2.33}], "capture_of_a_carrier": {"charge_before": -2, "captures": "electron", "zero_phonon_line_eV": 2.33, "relaxation_energy_eV": 0.81, "mean_phonon_energy_meV": 75, "huang_rhys_factor": 10.9, "classical_barrier_to_nonradiative_capture_eV": 0.71, "emission_peak_if_radiative_eV": 1.52, "emission_width_at_300_K_eV": 0.61}}, "structure": {"cell": {"a": 10.018, "b": 6.231, "c": 7.364, "beta": 132.88}, "sites": [["Ga", "2a", 0, 0, 0], ["Al", "2a", 0.0854, 0, 0.6667], ["Al", "2a", 0.5012, 0, 0.0005], ["Al", "2a", 0.5827, 0, 0.666], ["Al", "4b", 0.2511, 0.2502, 0.5007], ["Al", "4b", 0.3348, 0.2494, 0.1681], ["N", "2a", 0.3109, 0, 0.0007], ["N", "2a", 0.3929, 0, 0.6667], ["N", "2a", 0.8053, 0, 1], ["N", "2a", 0.8928, 0, 0.6602], ["N", "4b", 0.0613, 0.2506, 0.5007], ["N", "4b", 0.1471, 0.2547, 0.1709]], "relaxed_in": "r²SCAN", "starting_structure": "an ordered model of a disordered alloy, made by putting other elements into a structure from the Materials Project or the Crystallography Open Database and relaxing it with the learned potential PET-OMat"}, "ground_state": {"method": "r²SCAN", "program": "our DFT code", "energy_above_hull_meV_per_atom": 3, "magnetic_order": "none"}, "notes_on_the_results": {"notes": ["Charges from +3 to −3 were calculated, in a supercell of 64 atoms whose images lie 9.6 Å apart. There, at one mean-value k-point, away from Γ, VASP relaxed 142 defect structures with PBEsol, and then, with r²SCAN, the best at each charge that the defect held. A relaxation stops, often at its first step in the second functional, once it is predicted to gain under 4 meV more in the first or 8 meV in the second, and that gain is counted. One that runs out of steps may have up to 50 meV left. The size correction (after Kumagai and Oba) uses a static permittivity of 7.9 to 9.2 by axis. Each of three sites of Al had its own search through the charges. The numbers here are for the site Al5, on which the defect costs least in r²SCAN, to within 0.1 eV, in mid-gap. Of the five sites that Al has, only three were calculated.", "VASP then relaxed the perfect cell and eight of the defect's structures in HSE06, on the same lattice. The perfect cell's atoms moved by up to 0.01 Å, which gained 0.01 eV, and the defect's structures were given the same moves beforehand. The valence-band top is the perfect cell's highest level, moved by r²SCAN's step from its k-point to the true top, and the gap of 5.2 eV is HSE06's by our DFT code.", "With r²SCAN, VASP also relaxed the states that are stable or nearly so in a larger supercell, of 128 atoms whose images lie 11.8 Å apart, and corrected them likewise. That changed their energies by +0.08 eV at −2 and +0.07 eV at −3. HSE06 wasn't run in that cell, and its energies at those charges are given the same changes.", "As the Fermi level rises through the gap, the defect's charge seems to go from +3 to +1, then −2, then −3. (+3/+1) isn't settled, and came out 1.06 eV above the valence-band top and 4.17 eV below the conduction-band bottom. It takes more than one electron at once (negative U), and there the charge +2 lies 0.29 eV higher. (+1/−2) isn't settled: at a charge of 0, a further hole may well be held like the one before it, but this method can't show by how much. The charge of +1 may not be stable at all, since the state at a charge of −1 may lie lower. (−2/−3) lies 2.89 eV above the valence-band top and 2.33 eV below the conduction-band bottom.", "Counting from the valence-band top, the study from r²SCAN's energies, in the same gap, has (0/−1) not settled; (−1/−2) not settled; (−2/−3) at 3.21 eV. That study's energy at a charge of −2 isn't plain r²SCAN's, whose self-interaction tends to spread a carrier. The trapped hole's energy is taken from its orbital, as calculated in the same structure without that carrier. Not all of that study's levels are settled.", "At a charge of −3, its 4 nearest N (at first 1.89 Å away) move about 0.25 Å outwards. At a charge of −2, with one unpaired electron and 76% of the atoms' spin on one N, its 4 nearest N (at first 1.89 Å away) move about 0.25 Å outwards. At a charge of +1, with four unpaired electrons and 81% of the atoms' spin on four N, its 4 nearest N (at first 1.89 Å away) move about 0.25 Å outwards. At a charge of +3, one N atom nearby moves 2.0 Å, into the empty site, and then has 3 N at 1.56 Å.", "The defect's own relaxation in HSE06 gained 0.02 eV at +3, 0.04 eV at +2, 0.02 eV at +1, 0.15 eV at −2 and 0.01 eV at −3. With self-interaction taken out, the study in r²SCAN traps a hole 3.21 eV from the valence-band top, at a charge of −2. Methods can differ by half an eV or more on such a carrier, even on one structure.", "At a charge of −2 the defect can capture an electron from the conduction-band bottom, which frees 2.33 eV. The atoms then move, by 1.3 amu^½ Å in mass-weighted distance, and give 0.81 eV to phonons, so the emission peaks at 1.52 eV. Of that relaxation, 0.28 eV is the correction for the cell's size, mostly for the ions' polarisation beyond it. The motion and its forces are only those within the cell. By the forces that set off that motion, the phonons' mean energy is 75 meV, and so the Huang–Rhys factor is 11. That makes the band 0.58 eV wide at half its height in the cold, and 0.61 eV at 300 K. The two states' parabolas cross 0.71 eV up, which is the classical barrier to capture without light. Any error in HSE06's gap passes into these energies. Stiff modes rule the phonons' mean energy, so the Huang–Rhys factor is a lower bound. In our one test, HSE06 put the emission of C in GaN 0.6 eV too low.", "The levels on the other sites are only for information, and are from r²SCAN's energies in the first supercell, counted from HSE06's valence-band top. On Al1 it costs as much in mid-gap, and has (+1/−2) unsettled at 1.30 eV; (−2/−3) at 3.23 eV. On Al4 it costs 0.04 eV more in mid-gap, and has (+3/−2) unsettled at 1.44 eV; (−2/−3) at 3.27 eV. So a lower state on another site may have been missed.", "These further numbers aren't settled. States at a charge of 0 and −1 aren't counted, since a carrier is held only weakly or loosely, and a distortion that wasn't calculated might trap it. If they are counted, then by HSE06's own states, at +3, +2, +1, 0, −1, −2 and −3, (+3/0) lies 1.01 eV above the valence-band top, (0/−1) lies 1.91 eV above the valence-band top and (−1/−2) lies 2.47 eV above the valence-band top.", "Each charge's spin was chosen at a k-point that splits degenerate levels, and in PBEsol unless another came close there, so a higher one may be the true one. At a charge of +3 it has in effect become N on Al's site beside a vacancy of N. No barrier to that change was calculated, so a plain vacancy may persist, with other levels. Only the nearest neighbours are listed, so longer bonds may be left out. An element's sites are numbered in the order in which the structure lists them.", "The study in r²SCAN has these doubts, which the hybrid hasn't tested. With the Fermi level at the valence-band top, Ga on Al's site and a distant vacancy of Ga together cost 6.6 eV less, so there this vacancy may turn into such a pair. With the Fermi level at the valence-band top, N on Al's site and a distant vacancy of N together cost 6.5 eV less, so there this vacancy may turn into such a pair.", "HSE06 often makes so wide a gap too narrow, by a few tenths of an eV or, in the widest, by over 2 eV, so levels may lie further from one edge or both than is given, and one just inside the true gap may be missed."]}, "run_times": {"this_property": ["Our DFT code, r²SCAN single point (16 atoms, 63 k-points): 11 s on 4 vCPUs (Intel Xeon Platinum 8259CL).", "Our DFT code, HSE06 single point (16 atoms, 32 k-points): 27 s on 16 vCPUs (Intel Xeon).", "Our DFT code, r²SCAN single point with band energies (16 atoms, 108 k-points, bands at 4 k-points): 22 s on 4 vCPUs (Intel Xeon Platinum 8259CL).", "Our DFT code, r²SCAN DFPT Γ-point phonons, permittivity and Born charges with their ground state (16 atoms, 63 k-points, further k-points of its own for the field's response): 81 s on 4 vCPUs (Intel Xeon 6975P-C).", "pydefect, finite-size charge corrections, 186 runs: 1 to 4 s each on 4 vCPUs, summing to 7.5 min.", "Its runs, timed or not, include those on the perfect crystal, and the semilocal search for the defect's structures."]}}